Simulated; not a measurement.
{"formula": "C26H36Cd2N2Se6", "space_group": "P-1", "property": "electric field gradients and quadrupole couplings", "method": {"name": "r²SCAN+rVV10", "program": "dft", "known_error": "In our tests on 74 crystals, 83 quadrupole couplings of various elements lay typically 10% from the measured ones, and within 25% four times in five, though small ones can be far off."}, "notes": ["The gradients are for atoms at rest. Vzz is the tensor's principal value of largest size. A coupling is the size of eQVzz/h, for the isotope's tabulated quadrupole moment Q (Stone, IAEA, INDC(NDS)-0833, 2021). A site's number counts its element's sites in the structure's order.", "Our tests had no ²H, and no ¹⁴N in a molecule. Where water or a CH₃, NH₃ or NH₄ group turns, a measured coupling is an average, and can be far smaller.", "The remaining notes are on the crystal's structure and ground state.", "The gap in r²SCAN+rVV10 is typically 20 to 30% too narrow, by our tests."], "caution": "The crystal's structure or ground state is in some doubt; see the notes after the results.", "values": {"sites": {"N": {"Vzz_1e21_V_per_m2": -0.141, "asymmetry": 0.62, "Vzz_axis": "towards a neighbouring C", "isotope": "14N", "quadrupole_coupling_size_MHz": 0.07, "highest_NQR_line_MHz": 0.063}, "H1": {"Vzz_1e21_V_per_m2": 2.73, "asymmetry": 0.09, "isotope": "2H", "quadrupole_coupling_size_MHz": 0.189, "highest_NQR_line_MHz": 0.146}, "H2": {"Vzz_1e21_V_per_m2": 2.69, "asymmetry": 0.09, "isotope": "2H", "quadrupole_coupling_size_MHz": 0.186, "highest_NQR_line_MHz": 0.144}, "H3": {"Vzz_1e21_V_per_m2": 2.64, "asymmetry": 0.09, "isotope": "2H", "quadrupole_coupling_size_MHz": 0.182, "highest_NQR_line_MHz": 0.141}, "H4": {"Vzz_1e21_V_per_m2": 2.65, "asymmetry": 0.09, "isotope": "2H", "quadrupole_coupling_size_MHz": 0.183, "highest_NQR_line_MHz": 0.142}, "H5": {"Vzz_1e21_V_per_m2": 2.9, "asymmetry": 0.07, "isotope": "2H", "quadrupole_coupling_size_MHz": 0.2, "highest_NQR_line_MHz": 0.154}, "H6": {"Vzz_1e21_V_per_m2": 2.67, "asymmetry": 0.09, "isotope": "2H", "quadrupole_coupling_size_MHz": 0.185, "highest_NQR_line_MHz": 0.143}, "H7": {"Vzz_1e21_V_per_m2": 2.76, "asymmetry": 0.09, "isotope": "2H", "quadrupole_coupling_size_MHz": 0.191, "highest_NQR_line_MHz": 0.147}, "H8": {"Vzz_1e21_V_per_m2": 2.82, "asymmetry": 0.06, "isotope": "2H", "quadrupole_coupling_size_MHz": 0.195, "highest_NQR_line_MHz": 0.149}, "H9": {"Vzz_1e21_V_per_m2": 2.63, "asymmetry": 0.08, "isotope": "2H", "quadrupole_coupling_size_MHz": 0.182, "highest_NQR_line_MHz": 0.14}, "H10": {"Vzz_1e21_V_per_m2": 2.65, "asymmetry": 0.09, "isotope": "2H", "quadrupole_coupling_size_MHz": 0.183, "highest_NQR_line_MHz": 0.142}, "H11": {"Vzz_1e21_V_per_m2": 2.69, "asymmetry": 0.09, "isotope": "2H", "quadrupole_coupling_size_MHz": 0.186, "highest_NQR_line_MHz": 0.143}, "H12": {"Vzz_1e21_V_per_m2": 2.84, "asymmetry": 0.06, "isotope": "2H", "quadrupole_coupling_size_MHz": 0.197, "highest_NQR_line_MHz": 0.15}, "H13": {"Vzz_1e21_V_per_m2": 2.82, "asymmetry": 0.06, "isotope": "2H", "quadrupole_coupling_size_MHz": 0.195, "highest_NQR_line_MHz": 0.149}, "H14": {"Vzz_1e21_V_per_m2": 2.91, "asymmetry": 0.06, "isotope": "2H", "quadrupole_coupling_size_MHz": 0.201, "highest_NQR_line_MHz": 0.154}, "H15": {"Vzz_1e21_V_per_m2": 2.7, "asymmetry": 0.09, "isotope": "2H", "quadrupole_coupling_size_MHz": 0.187, "highest_NQR_line_MHz": 0.144}, "H16": {"Vzz_1e21_V_per_m2": 2.62, "asymmetry": 0.08, "isotope": "2H", "quadrupole_coupling_size_MHz": 0.181, "highest_NQR_line_MHz": 0.14}, "H17": {"Vzz_1e21_V_per_m2": 2.72, "asymmetry": 0.09, "isotope": "2H", "quadrupole_coupling_size_MHz": 0.188, "highest_NQR_line_MHz": 0.145}, "H18": {"Vzz_1e21_V_per_m2": 2.86, "asymmetry": 0.09, "isotope": "2H", "quadrupole_coupling_size_MHz": 0.198, "highest_NQR_line_MHz": 0.153}, "Cd": {"Vzz_1e21_V_per_m2": 9.22, "asymmetry": 0.75}, "C1": {"Vzz_1e21_V_per_m2": 4.19, "asymmetry": 0.06}, "C2": {"Vzz_1e21_V_per_m2": 2.52, "asymmetry": 0.15}, "C3": {"Vzz_1e21_V_per_m2": 2.56, "asymmetry": 0.11}, "C4": {"Vzz_1e21_V_per_m2": 4.13, "asymmetry": 0.06}, "C5": {"Vzz_1e21_V_per_m2": -2.54, "asymmetry": 0.31}, "C6": {"Vzz_1e21_V_per_m2": 4.12, "asymmetry": 0.05}, "C7": {"Vzz_1e21_V_per_m2": 4.2, "asymmetry": 0.06}, "C8": {"Vzz_1e21_V_per_m2": 2.44, "asymmetry": 0.14}, "C9": {"Vzz_1e21_V_per_m2": -2.42, "asymmetry": 0.53}, "C10": {"Vzz_1e21_V_per_m2": 2.61, "asymmetry": 0.09}, "C11": {"Vzz_1e21_V_per_m2": 2.54, "asymmetry": 0.14}, "C12": {"Vzz_1e21_V_per_m2": 2.47, "asymmetry": 0.11}, "C13": {"Vzz_1e21_V_per_m2": -2.57, "asymmetry": 0.32}, "Se1": {"Vzz_1e21_V_per_m2": 43.1, "asymmetry": 0.56}, "Se2": {"Vzz_1e21_V_per_m2": 38.7, "asymmetry": 0.01}, "Se3": {"Vzz_1e21_V_per_m2": 42.4, "asymmetry": 0.58}}}, "structure": {"cell": {"a": 8.774, "b": 9.67, "c": 11.556, "alpha": 100.28, "beta": 111.66, "gamma": 107.64}, "sites": [["N", "2i", 0.1889, 0.0177, 0.3044], ["H", "2i", 0.0153, 0.7923, 0.2684], ["H", "2i", -0.101, 0.8906, 0.5647], ["H", "2i", 0.0118, 0.917, 0.1015], ["H", "2i", 0.0704, 0.9956, 0.7301], ["H", "2i", 0.083, 0.3669, 0.1616], ["H", "2i", 0.1877, 0.1017, 0.1478], ["H", "2i", 0.0931, 0.193, 0.3096], ["H", "2i", 0.1319, 0.5185, 0.8446], ["H", "2i", 0.2429, 0.8204, 0.3104], ["H", "2i", 0.237, 0.9353, 0.1453], ["H", "2i", 0.1834, -0.1085, 0.4352], ["H", "2i", 0.2065, 0.513, 0.3902], ["H", "2i", 0.3411, 0.822, 0.7702], ["H", "2i", 0.3852, 0.7196, 0.9522], ["H", "2i", 0.4014, 0.2336, 0.3704], ["H", "2i", 0.4646, 0.0738, 0.3692], ["H", "2i", 0.4047, 0.1442, 0.4933], ["H", "2i", 0.4065, 0.5498, 0.2881], ["Cd", "2i", 0.3898, 0.3829, 0.8298], ["C", "2i", 0.1532, -0.0092, 0.1637], ["C", "2i", 0.0471, 0.4254, 0.0905], ["C", "2i", 0.0749, 0.5096, 0.9132], ["C", "2i", 0.0685, 0.0857, 0.3313], ["C", "2i", 0.1241, 0.4351, 0.0044], ["C", "2i", 0.1553, 0.8688, 0.332], ["C", "2i", 0.3799, 0.1258, 0.3912], ["C", "2i", 0.3349, 0.506, 0.4387], ["C", "2i", 0.3816, 0.4777, 0.559], ["C", "2i", 0.4111, 0.9016, 0.8704], ["C", "2i", 0.437, 0.843, 0.9742], ["C", "2i", 0.4502, 0.5275, 0.381], ["C", "2i", 0.474, 0.0602, 0.895], ["Se", "2i", 0.2132, 0.451, 0.63], ["Se", "2i", 0.2969, 0.3474, 0.021], ["Se", "2i", 0.4435, 0.1394, 0.7509]], "relaxed_in": "r²SCAN+rVV10", "starting_structure": "a measured one from the Crystallography Open Database"}, "ground_state": {"method": "r²SCAN+rVV10", "program": "dft", "energy_above_hull_meV_per_atom": 161, "magnetic_order": "none"}, "notes_on_the_results": {"notes": ["By Löwdin's projections, N's p orbital along the axis of Vzz holds 1.23 electrons, and the two across it 1.22 each on average. These counts move charge from anions to cations, so they compare only between sites with like neighbours, and to about 0.03 electron. In our tests an imbalance of under 0.2 electron followed the gradient poorly.", "The remaining notes are on the crystal's structure and ground state.", "The crystal's relaxation moved far from the starting structure.", "Its volume ends 8% smaller than in the measured structure from which it began."]}, "run_times": {"this_property": ["r²SCAN+rVV10 single point with electric field gradients (72 atoms, 60 k-points): 42 s on 16 vCPUs (AMD EPYC).", "r²SCAN+rVV10 single point (72 atoms, 60 k-points): 84 s on 16 vCPUs (AMD EPYC).", "Together these used 34 vCPU-minutes."]}}